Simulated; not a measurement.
{"formula": "AgMnF6", "space_group": "P-1", "property": "magnetic ordering temperature, exchange couplings and magnons", "method": {"name": "r²SCAN+U (U = 1.7 eV on Mn) fit to collinear orders' energies, with a classical Monte Carlo", "program": "The DFT code and UppASD 6.0.2", "known_error": "On oxides and fluorides with a U it was mostly too low, and came within a quarter of the measured ordering temperature for 7 of 9 in our first test but only 1 of 11 in a second, where it gave 0.1 to 2 times the measured one, and it was far too high for a ferromagnetic iodide."}, "notes": ["The couplings are from the energies of collinear orders, with the relaxed crystal held. 32 runs were made, in cells of up to 32 atoms. The k-meshes have 48 to 180 points.", "In a ferrimagnet the Curie–Weiss temperature describes only the susceptibility far above the transition, and says little about the transition itself.", "The Curie–Weiss temperature is much rougher than an ordering temperature, and can have the wrong sign where couplings compete.", "A coupling's neighbours are the number of such pairs that an atom of its first site has, on average.", "With a U the couplings and magnons may still be too strong. Classical spins order too low, which can hide that in the temperature.", "The remaining notes are on the crystal's structure and ground state.", "r²SCAN+U can choose the wrong magnetic order, or give one to a crystal that really has none."], "caution": "The crystal's structure or ground state is in some doubt; see the notes after the results.", "structure": {"cell": {"a": 4.91, "b": 5.148, "c": 5.296, "alpha": 65.93, "beta": 89.32, "gamma": 59.11}, "sites": [["Ag", "1a", 0, 0, 0], ["Mn", "1f", 0.5, 0, 0.5], ["F", "2i", 0.1194, 0.1549, 0.2704], ["F", "2i", 0.2668, 0.1631, 0.7313], ["F", "2i", 0.4484, 0.4024, 0.2884]], "relaxed_in": "r²SCAN+U (U = 1.7 eV on Mn)", "starting_structure": "a calculated one, made by putting other elements into a structure from the Materials Project or the Crystallography Open Database and relaxing it with the learned potential PET-OMat"}, "values": {"curie_temperature_K": 48, "mean_field_temperature_K": 79, "curie_weiss_temperature_K": -49, "model_keeps_the_order": true, "magnon_bandwidth_meV": 42, "spin_wave_stiffness_meV_Å2": 61, "exchange_stiffness_pJ_per_m": 0.48, "mean_spins_with_what_they_induce_μB": {"Ag": 1.0, "Mn": 3.0}, "chief_couplings": [{"pair": "Ag–Mn", "distance_Å": 3.59, "neighbours": 2, "spins": "opposed", "J_meV": -5.08}, {"pair": "Ag–Mn", "distance_Å": 3.63, "neighbours": 2, "spins": "opposed", "J_meV": -4.85}, {"pair": "Ag–Mn", "distance_Å": 3.95, "neighbours": 2, "spins": "opposed", "J_meV": -0.5}, {"pair": "Ag–Ag", "distance_Å": 4.91, "neighbours": 2, "spins": "parallel", "J_meV": -0.51}]}, "ground_state": {"method": "r²SCAN+U", "program": "dft", "energy_above_hull_meV_per_atom": 0, "magnetic_order": "ferrimagnetic"}, "notes_on_the_results": {"notes": ["They are fitted to E = −Σ J e·e over pairs of unit vectors, so a positive J favours parallel spins. There are 7 couplings, out to 5.0 Å, which take in those of longer bonds. Of the couplings, 3 are too small to tell from none, and taken as none. The fit misses the energies by 0.18 meV per spin, where those energies span 21 meV per spin. Divalent silver is like divalent copper, for which KCuF₃ came out over four times too warm, and it has hardly been tested here.", "All of one atom's couplings add up to: Ag +19.9, Mn +20.9 meV. In such a sum each counts as positive where it favours this order. In the model, parallel spins lie 21 meV per spin above this order, with the structure held.", "In the model this order is stable against every small turn, so no spiral, canting or other order lies lower.", "The magnons are from linear spin-wave theory without anisotropy. Their stiffness is the geometric mean of three principal values that run from 15 to 140 meV Å².", "With the same couplings, quantum spins that all had one S would have mean-field and Curie–Weiss temperatures (S + 1)/S times as large as these classical ones. But the model's moments differ in size, and if the real spins do too, no such factor holds.", "The remaining notes are on the crystal's structure and ground state.", "The crystal has moments on Ag, which has no U, and in our tests on such compounds the gap in r²SCAN+U was typically a third of HSE06's."]}, "run_times": {"this_property": ["r²SCAN+U single point, 2 runs (8 atoms, 180 k-points, spin-polarised): 12 s each on 4 vCPUs (AMD EPYC).", "r²SCAN+U single point, 30 runs (spin-polarised): from 7 s (16 atoms, 90 k-points) to 31 s (32 atoms, 54 k-points) on 16 vCPUs, summing to 7.5 min.", "UppASD, classical Heisenberg Monte Carlo temperature scan with the model's ground state and spin waves (2 spins and 7 couplings per cell, supercells of some thousands of spins): 30 s on 16 vCPUs (AMD EPYC).", "Together these used 2.2 vCPU-hours."]}}